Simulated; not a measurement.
{"formula": "C10H12Br2O2", "space_group": "P-1", "property": "band gap", "method": {"name": "HSE06, without phonons or spin–orbit coupling, but for the values that name the coupling", "program": "dft", "known_error": ""}, "notes": ["Coordinates of k are in the reciprocal axes of the conventional cell."], "structure": {"cell": {"a": 4.324, "b": 7.615, "c": 16.263, "alpha": 93.35, "beta": 94.62, "gamma": 97.03}, "sites": [["C", "2i", 0.0236, 0.3126, 0.1955], ["C", "2i", 0.0364, 0.7263, 0.4445], ["C", "2i", 0.228, 0.2819, 0.7184], ["C", "2i", 0.2836, 0.45, 0.227], ["C", "2i", 0.3101, 0.332, 0.3685], ["C", "2i", 0.3265, 0.4101, 0.6655], ["C", "2i", 0.3697, 0.2872, 0.7985], ["C", "2i", 0.3657, 0.6804, 0.0382], ["C", "2i", 0.3899, 0.5792, 0.1738], ["C", "2i", 0.4245, 0.4563, 0.3082], ["H", "2i", 0.0626, 0.1481, 0.5533], ["H", "2i", 0.0374, 0.1781, 0.699], ["H", "2i", 0.0899, 0.7601, 0.7576], ["H", "2i", 0.0601, 0.2905, 0.3608], ["H", "2i", 0.1139, 0.6948, 0.5064], ["H", "2i", 0.149, 0.637, 0.8459], ["H", "2i", 0.2344, 0.7374, 0.4066], ["H", "2i", 0.2273, 0.64, 0.98], ["H", "2i", 0.2875, 0.1859, 0.8384], ["H", "2i", 0.3386, 0.8178, 0.0565], ["H", "2i", 0.3841, 0.3807, 0.4319], ["H", "2i", 0.3876, 0.3305, 0.9682], ["O", "2i", 0.1951, 0.4167, 0.5868], ["O", "2i", 0.2439, 0.5626, 0.0962], ["Br", "2i", 0.1732, 0.1213, 0.1244], ["Br", "2i", 0.4842, 0.0988, 0.3575]], "relaxed_in": "r²SCAN+rVV10", "starting_structure": "a measured one from the Crystallography Open Database"}, "values": {"band_gap_eV": 3.26, "gap_type": "direct", "valence_top_at": "zone-boundary point k = (0.5, 0, −0.5)", "conduction_bottom_at": "zone-boundary point k = (0.5, 0, −0.5)", "least_direct_gap_eV": 3.26, "band_gap_with_spin_orbit_eV": 3.26}, "ground_state": {"method": "r²SCAN+rVV10", "program": "dft", "energy_above_hull_meV_per_atom": 207, "band_gap_eV": 2.47, "magnetic_order": "none"}, "notes_on_the_results": {"notes": ["The conduction bands are as low at the zone-boundary point k = (0.5, 0, 0), to within 0.01 eV.", "Spin–orbit coupling doesn't change the gap in r²SCAN on this structure, and so is taken not to change HSE06's."]}, "run_times": {"this_property": ["HSE06 single point with band energies (52 atoms, 18 k-points, bands at 6 k-points): 34 s on 32 vCPUs (Intel Xeon).", "r²SCAN single point, 2 runs (52 atoms): 6 s (18 k-points) and 15 s (80 k-points) on 16 vCPUs (AMD EPYC).", "r²SCAN single point with band energies, 3 runs (52 atoms, 18 k-points): from 8 s (bands at 15 k-points) to 22 s (bands at 77 k-points) on 16 vCPUs (AMD EPYC), summing to 42 s.", "r²SCAN+SOC single point with band energies (52 atoms, 18 k-points, with a search for the band edges over many further k-points): 28 s on 16 vCPUs (AMD EPYC).", "Together these used 42 vCPU-minutes.", "Of these, the runs added for a study of the band edges with spin–orbit coupling (methods run: r²SCAN, r²SCAN+SOC) used 24 vCPU-minutes.", "A calculation may also rest on runs that weren't added for it."]}}